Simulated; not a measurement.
{"formula": "C8H8Cl4N4Pt", "space_group": "Cmce", "property": "electric field gradients and quadrupole couplings", "method": {"name": "r²SCAN+rVV10", "program": "dft", "known_error": "In our tests on 74 crystals, 83 quadrupole couplings of various elements lay typically 10% from the measured ones, and within 25% four times in five, though small ones can be far off."}, "notes": ["The gradients are for atoms at rest. Vzz is the tensor's principal value of largest size. A coupling is the size of eQVzz/h, for the isotope's tabulated quadrupole moment Q (Stone, IAEA, INDC(NDS)-0833, 2021). A site's number counts its element's sites in the structure's order.", "Spin–orbit coupling is left out, which can move the gradients at and beside Pt. In our tests it moved some heavy elements' by next to nothing, and Bi's in Bi₂Se₃ by over half.", "Our tests had no ²H, and no ¹⁴N in a molecule. Where water or a CH₃, NH₃ or NH₄ group turns, a measured coupling is an average, and can be far smaller.", "The remaining notes are on the crystal's structure and ground state.", "In a crystal of molecules, the gap in r²SCAN+rVV10 was typically 35 to 45% narrower than by G₀W₀ in our tests."], "caution": "Some of these results are doubtful; see the notes after them.", "values": {"sites": {"Pt": {"Vzz_1e21_V_per_m2": null}, "C1": {"Vzz_1e21_V_per_m2": -3.4, "asymmetry": 0.83}, "C2": {"Vzz_1e21_V_per_m2": 3.41, "asymmetry": 0.68}, "C3": {"Vzz_1e21_V_per_m2": -3.38, "asymmetry": 0.77}, "C4": {"Vzz_1e21_V_per_m2": 3.07, "asymmetry": 0.59}, "N1": {"Vzz_1e21_V_per_m2": -2.18, "asymmetry": 0.28, "isotope": "14N", "quadrupole_coupling_size_MHz": 1.08, "highest_NQR_line_MHz": 0.885}, "N2": {"Vzz_1e21_V_per_m2": -11.2, "asymmetry": 0.55, "isotope": "14N", "quadrupole_coupling_size_MHz": 5.52, "highest_NQR_line_MHz": 4.89}, "H1": {"Vzz_1e21_V_per_m2": 2.85, "asymmetry": 0.09, "isotope": "2H", "quadrupole_coupling_size_MHz": 0.197, "highest_NQR_line_MHz": 0.152}, "H2": {"Vzz_1e21_V_per_m2": 2.73, "asymmetry": 0.07, "isotope": "2H", "quadrupole_coupling_size_MHz": 0.189, "highest_NQR_line_MHz": 0.145}, "H3": {"Vzz_1e21_V_per_m2": 2.82, "asymmetry": 0.07, "isotope": "2H", "quadrupole_coupling_size_MHz": 0.195, "highest_NQR_line_MHz": 0.149}, "H4": {"Vzz_1e21_V_per_m2": 2.68, "asymmetry": 0.09, "isotope": "2H", "quadrupole_coupling_size_MHz": 0.185, "highest_NQR_line_MHz": 0.143}, "Cl": {"Vzz_1e21_V_per_m2": 29.2, "asymmetry": 0.05, "Vzz_axis": "towards a neighbouring Pt", "isotope": "35Cl", "quadrupole_coupling_size_MHz": 57.7, "highest_NQR_line_MHz": 28.9}}}, "structure": {"cell": {"a": 7.085, "b": 14.364, "c": 11.893}, "sites": [["Pt", "4a", 0, 0, 0], ["C", "8f", 0, 0.0508, 0.7614], ["C", "8f", 0, 0.1085, 0.6679], ["C", "8f", 0, 0.1806, 0.8763], ["C", "8f", 0, 0.2358, 0.7803], ["N", "8f", 0, 0.0877, 0.8647], ["N", "8f", 0, 0.2009, 0.6767], ["H", "8f", 0, 0.0239, 0.2459], ["H", "8f", 0, 0.0781, 0.5846], ["H", "8f", 0, 0.189, 0.2884], ["H", "8f", 0, 0.2092, 0.9606], ["Cl", "16g", 0.2326, 0.091, 0.084]], "relaxed_in": "r²SCAN+rVV10", "starting_structure": "a measured one from the Crystallography Open Database"}, "ground_state": {"method": "r²SCAN+rVV10", "program": "dft", "energy_above_hull_meV_per_atom": 268, "magnetic_order": "none"}, "notes_on_the_results": {"notes": ["In 10²¹ V/m², Vzz comes out as −11.1 (asymmetry 0.30) at Pt. That isn't given as a value, since it's what is left of large parts that cancel, on which our codes have disagreed.", "Among the atoms of Cl, Vzz lies along 4 different directions.", "By Löwdin's projections, Cl's p orbital along the axis of Vzz holds 1.50 electrons, and the two across it 1.97 each on average. These counts move charge from anions to cations, so they compare only between sites with like neighbours, and to about 0.03 electron. In our tests such counts followed large changes of a gradient, but not always those of about 10%.", "Where the asymmetry is near 1, Vzz's sign and axis say little."]}, "run_times": {"this_property": ["r²SCAN+rVV10 single point with electric field gradients (50 atoms, 80 k-points): 15 s on 16 vCPUs (AMD EPYC).", "r²SCAN+rVV10 single point (50 atoms, 80 k-points): 24 s on 16 vCPUs (AMD EPYC).", "Together these used 10 vCPU-minutes."]}}